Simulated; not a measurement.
{"formula": "La2Mg2Sb2N", "space_group": "I4/mmm", "property": "relaxed structure and formation energy", "method": {"name": "r²SCAN", "program": "dft", "known_error": "On compounds other than oxides and halides in our tests, it missed measured formation enthalpies by 0.06 eV per atom and volumes by 1.6% on average. Its competing phases and elements may have used any of our builds. Put on one zero, their energies agreed within 0.13 meV per atom in nine of ten, but about one magnetic run in fifty ended in another state."}, "notes": ["A learned potential took the relaxation's first steps, and DFT finished it. No distortion of lower symmetry was looked for, except any that an order of spins or orbitals brings, so the crystal may be unstable against one.", "The values with spin–orbit coupling rest on a further run, with no atom moved. All the others leave it out.", "The hull is built from a list of measured and predicted phases of these elements, in the same method. Most of those were relaxed by a learned potential and then loosely by DFT, which in a few left the potential's cell as it was.", "The states at the Fermi level are averaged over about 0.1 eV.", "Our list of phases has no other structure of this formula, so none was compared."], "values": {"formation_energy_eV_per_atom": -1.171, "energy_above_hull_meV_per_atom": 34, "cohesive_energy_eV_per_atom": 4.19, "band_gap_eV": 0.0, "states_at_fermi_level_per_eV_per_atom": 0.3, "unenhanced_sommerfeld_coefficient_mJ_per_K2_per_mol_of_atoms": 0.71, "density_g_per_cm3": 5.73, "volume_Å3_per_atom": 24.18, "magnetic_order": "none", "formation_energy_with_spin_orbit_eV_per_atom": -1.172, "band_gap_with_spin_orbit_eV": 0.0, "states_at_fermi_level_with_spin_orbit_per_eV_per_atom": 0.3, "dimensions_of_bonding": 3, "is_polar": false, "nearest_neighbours_Å": {"Mg–N": 2.29, "La–N": 2.46, "Mg–Sb": 3.12}, "neighbours": {"La": "1 N at 2.46 Å, 5 Sb (4 at 3.26 and 1 at 3.49 Å) and 4 Mg at 3.36 Å", "Mg": "2 N at 2.29 Å (180° apart), 4 Sb at 3.12 Å, 4 Mg at 3.24 Å and 4 La at 3.36 Å", "Sb": "4 Mg at 3.12 Å and 5 La (4 at 3.26 and 1 at 3.49 Å)", "N": "4 Mg at 2.29 Å and 2 La at 2.46 Å [NMg₄La₂ octahedron, uneven bonds]"}, "lowest_mixture_of_other_formulas": [{"formula": "LaSb", "space_group": "Fm-3m", "share_of_atoms": 0.571, "formation_energy_eV_per_atom": -1.534, "structure_is_from": "the Materials Project"}, {"formula": "Mg3N2", "space_group": "Ia-3", "share_of_atoms": 0.357, "formation_energy_eV_per_atom": -0.922, "structure_is_from": "the Materials Project"}, {"formula": "Mg", "share_of_atoms": 0.071}], "energy_above_that_mixture_meV_per_atom": 34}, "structure": {"cell": {"a": 4.581, "c": 16.128}, "sites": [["La", "4e", 0, 0, 0.1523], ["Mg", "4c", 0, 0.5, 0], ["Sb", "4e", 0, 0, 0.3687], ["N", "2a", 0, 0, 0]], "relaxed_in": "r²SCAN", "before_relaxation": {"source": "a calculated one from the Alexandria database", "space_group": "I4/mmm", "cell": {"a": 4.589, "c": 16.166}, "sites": [["La", "4e", 0, 0, 0.1521], ["Mg", "4c", 0, 0.5, 0], ["Sb", "4e", 0, 0, 0.3678], ["N", "2a", 0, 0, 0]]}}, "notes_on_the_results": {"notes": ["The formation energy is relative to double hcp La, hcp Mg, rhombohedral Sb and N₂ molecules.", "No moments survive from a start with parallel spins."]}, "run_times": {"relaxation_and_ground_state": ["The learned potential PET-MAD, first guess at the structure, which DFT may not use (7 atoms): 14 s on 4 vCPUs (AMD EPYC).", "r²SCAN single point, 4 runs (7 atoms): from 7 s (243 k-points, light settings) to 14 s (512 k-points) on 4 vCPUs (AMD EPYC), summing to 45 s.", "r²SCAN relaxation (7 atoms, 243 k-points, 6 steps): 18 s on 4 vCPUs (AMD EPYC).", "r²SCAN relaxation (7 atoms, 512 k-points, 5 steps): 11 s on 16 vCPUs (AMD EPYC).", "r²SCAN single point with band energies (7 atoms, 288 k-points, bands at 128 k-points): 19 s on 4 vCPUs (AMD EPYC).", "r²SCAN single point with density of states (7 atoms, 147 k-points, 1,176-point k-mesh for the density of states): 16 s on 4 vCPUs (AMD EPYC).", "r²SCAN+SOC single point with density of states (7 atoms, 147 k-points, 1,176-point k-mesh for the density of states): 16 s on 16 vCPUs (AMD EPYC).", "Together these used 15 vCPU-minutes."]}}